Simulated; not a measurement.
{"formula": "Tl2LaNpS4", "space_group": "P2/m", "property": "magnetic ordering temperature, exchange couplings and magnons", "method": {"name": "r²SCAN+rVV10 fit to collinear orders' energies, with a classical Monte Carlo", "program": "The DFT code and UppASD 6.0.2", "known_error": "Our tests had too few crystals with such spins to give its error."}, "notes": ["The couplings are from the energies of collinear orders, with the relaxed crystal held. 16 runs were made, in cells of up to 32 atoms. The k-meshes have 12 to 27 points.", "The Curie–Weiss temperature is much rougher than an ordering temperature, and can have the wrong sign where couplings compete.", "With the same couplings, quantum spins S would have mean-field and Curie–Weiss temperatures (S + 1)/S times as large as these classical ones.", "The remaining notes are on the crystal's structure and ground state.", "A partly filled 5f shell has several states in r²SCAN, and a calculation can end in one that is up to 0.1 eV per atom above the lowest, with another gap and another ranking of the magnetic orders.", "The ground state's moments on neptunium are the spins alone, without the orbital moments that spin–orbit coupling brings. The real moments on neptunium, and their order, may be quite different, or they may vanish.", "r²SCAN puts the filled 5f levels of neptunium too high and the empty ones too low, so the real gap may be much wider than r²SCAN's.", "With spin–orbit coupling a gap in r²SCAN+rVV10 is usually too narrow, so it needn't be nearer the real one than the gap without.", "r²SCAN+rVV10 can choose the wrong magnetic order, or give one to a crystal that really has none."], "caution": "Some of these results are doubtful; see the notes after them.", "values": {"neel_temperature_K": null}, "structure": {"cell": {"a": 7.251, "b": 4.183, "c": 7.775, "beta": 108.03}, "sites": [["Tl", "1a", 0, 0, 0], ["Tl", "1e", 0.5, 0.5, 0], ["La", "1f", 0, 0.5, 0.5], ["Np", "1g", 0.5, 0, 0.5], ["S", "2m", 0.2426, 0, 0.7076], ["S", "2n", 0.2712, 0.5, 0.295]], "relaxed_in": "r²SCAN+rVV10", "starting_structure": "a calculated one from the Alexandria database"}, "ground_state": {"method": "r²SCAN+rVV10", "program": "dft", "energy_above_hull_meV_per_atom": 20, "magnetic_order": "antiferromagnetic"}, "notes_on_the_results": {"notes": ["The fit is too poor for any of the figures below to be given as a value. Such a misfit comes from couplings of more than two spins, from orbitals that are filled differently in different orders, or from longer couplings than could be fitted.", "They are fitted to E = −Σ J e·e over pairs of unit vectors, so a positive J favours parallel spins. There are 5 couplings, out to 8.4 Å, which take in those of longer bonds. Of the couplings, 4 are too small to tell from none, and taken as none. The fit misses the energies by 7.3 meV per spin, where those energies span 28 meV per spin. The spins are Np 4.0 μB, by the orders' net moments. Spin–orbit coupling is left out, and the functional describes the f moments of Np badly, so what follows may be far from the truth.", "The chief couplings in meV, each with the first atom's number of such neighbours and how their spins lie: Np–Np −1.23 (4 at 8.37 Å, opposed).", "All of one atom's couplings add up to: Np +4.94 meV. In such a sum each counts as positive where it favours this order. In the model, parallel spins lie 4.9 meV per spin above this order, with the structure held.", "In the model this order is stable against every small turn, so no spiral, canting or other order lies lower.", "In a classical Monte Carlo (UppASD) it orders at 8.9 K, against 19 K in mean field. In one direction its order has next to no stiffness, since its layers or chains are hardly coupled or since couplings cancel, and a lone layer or chain of such spins never quite orders. So the Monte Carlo's figure is only an estimate: the temperature at which the order spreads across the finite sample that was simulated, or across one of its layers. Whether and where the real crystal orders would depend on its anisotropy and on quantum fluctuations, which are left out. The Curie–Weiss temperature is −19 K for these classical spins.", "Magnons, by UppASD's linear spin-wave theory without anisotropy: their band is 2.5 meV wide, and long waves travel at 2.7 km/s in the fastest direction. The long waves' speed in the slowest direction couldn't be settled. But the long waves depend too much on distant couplings for that to be given as a value."]}, "run_times": {"this_property": ["r²SCAN+rVV10 single point, 16 runs (spin-polarised): from 28 s to 2.9 min (both of those: 16 atoms, 24 k-points) on 16 vCPUs, summing to 19 min.", "UppASD, classical Heisenberg Monte Carlo temperature scan with the model's ground state and spin waves (2 spins and 4 couplings per cell, supercells of some thousands of spins): 29 s on 16 vCPUs (AMD EPYC).", "Together these used 5.2 vCPU-hours."]}}